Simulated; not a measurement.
{"formula": "Na2V3Br8", "space_group": "R-3m", "property": "effective masses", "method": {"name": "r²SCAN+U+rVV10 without spin–orbit coupling or phonons, as the bare bands' conductivity masses, averaged over each edge's carriers at 300 K", "program": "The DFT code and BoltzTraP2 26.3.1"}, "notes": ["A carrier's mass is the harmonic mean over directions.", "The distance to the next band is the least at one k-point, among the states within 0.1 eV of the edge.", "The masses are averaged over magnetic domains.", "The moments are held in their order, which a real crystal may have lost at 300 K. Another order, even of nearly the same energy, can halve or double a heavy mass.", "Values are capped at 50 mₑ. A heavier mass is only rough, and the interpolation's noise can make it far too light.", "These masses can depend strongly on the U, and with the same U two codes differed by a quarter in one of our tests. Real carriers in such a crystal may hop as small polarons, which are left out.", "The remaining notes are on the crystal's structure and ground state.", "In our tests on five chlorides and bromides, the gap in r²SCAN with a U was up to 1.5 eV too narrow.", "r²SCAN+U+rVV10 can choose the wrong magnetic order, or give one to a crystal that really has none."], "caution": "Some of these results are doubtful; see the notes after them.", "structure": {"cell": {"a": 7.667, "c": 20.638}, "sites": [["Na", "6c", 0, 0, 0.3374], ["V", "9d", 0.5, 0, 0.5], ["Br", "6c", 0, 0, 0.0944], ["Br", "18h", 0.1618, 0.8382, 0.2393]], "relaxed_in": "r²SCAN+U+rVV10 (U = 1 eV on V)", "starting_structure": "a calculated one, made by putting other elements into a structure from the Materials Project or the Crystallography Open Database and relaxing it with the learned potential PET-OMat"}, "values": {"electron_mass_mₑ": 2.3, "electron_masses_by_direction_mₑ": {"in the ab plane": 2.2, "along c": 2.7}, "electron_density_of_states_mass_mₑ": 3.6, "effective_density_of_conduction_states_at_300_K_per_cm3": 1.7e+20, "distance_to_the_next_conduction_band_of_its_spin_eV": 0.02, "hole_mass_mₑ": 18, "hole_masses_by_direction_mₑ": {"in the ab plane": 14, "along c": "over 50"}, "hole_density_of_states_mass_mₑ": 9.5, "effective_density_of_valence_states_at_300_K_per_cm3": 7.4e+20, "distance_to_the_next_valence_band_of_its_spin_eV": 0.0}, "ground_state": {"method": "r²SCAN+U+rVV10", "program": "dft", "energy_above_hull_meV_per_atom": 31, "magnetic_order": "antiferromagnetic"}, "notes_on_the_results": {"notes": ["Holes: 13.5 mₑ in the ab plane and 52 along c, with a harmonic mean of 17.9. Their density-of-states mass, with all bands and valleys, is 9.55 mₑ. At the edge's own wavevector, the next band of its spin lies 0.07 eV lower. Among the states within 0.1 eV of the edge, that vertical distance falls to zero.", "The magnetic cell is twice as large as the crystal's primitive cell. That folds the bands, so the next band can be the same one, brought from another wavevector.", "The remaining notes are on the crystal's structure and ground state.", "In its magnetic order, a distortion strains the crystal by up to 0.2% and shifts atoms by up to 0.02 Å, which is averaged out in the structure that is given."], "on_the_method": {"known_error": "We have no test on magnets or on bands as narrow as its holes', whose masses depend strongly on the functional and the U, and whose real carriers often hop as small polarons."}}, "run_times": {"this_property": ["r²SCAN+U+rVV10 single point with band energies, 6 runs (26 atoms, 64 k-points, spin-polarised): from 52 s (bands at 1 k-point) to 8.0 min (bands at 320 k-points) on 16 vCPUs (Intel Xeon), summing to 26 min.", "BoltzTraP2, band interpolation and Boltzmann transport (26 atoms, 30 bands, 443 irreducible k-points): 7 s on 4 vCPUs (Intel Xeon).", "Together these used 7.0 vCPU-hours."]}}